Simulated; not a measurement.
{"formula": "TbPtSb", "space_group": "F-43m", "property": "refractive index and optical absorption", "method": {"name": "r²SCAN by independent particles, moved to HSE06's gap, without excitons, local fields, phonons or spin–orbit coupling", "program": "our DFT code", "known_error": "In our test on PbTe, whose gap spin–orbit coupling nearly closes, this method falsely made it a solar cell of 28% efficiency."}, "notes": ["The 4f electrons of Tb are held in the core, so every transition from or to them is missing, and the real crystal can absorb light below these onsets.", "The remaining notes are on the crystal's structure and ground state.", "Tb is calculated as trivalent, with its 4f electrons held in the core, so their moment and levels are left out. Its PAW file is pslibrary's, regenerated with an added f projector that was set by agreement with VASP.", "The ground state's band edges weren't searched for again with spin–orbit coupling, so its gap with that may be too wide. The ground state's two gaps alone don't show whether spin–orbit coupling has inverted the bands.", "With spin–orbit coupling a gap in r²SCAN is usually too narrow, unless the bands are inverted, so it needn't be nearer the real one than the gap without.", "The ground state's values with spin–orbit coupling are our DFT code's without it, plus the changes that VASP finds in r²SCAN, since our DFT code can't add it with our PAW files that hold 4f electrons in the core."], "caution": "Some of these results are doubtful; see the notes after them.", "structure": {"cell": {"a": 6.59}, "sites": [["Tb", "4a", 0, 0, 0], ["Pt", "4c", 0.25, 0.25, 0.25], ["Sb", "4b", 0.5, 0.5, 0.5]], "relaxed_in": "r²SCAN", "starting_structure": "a calculated one from the Materials Project"}, "values": {"refractive_index_at_long_wavelengths": 3.99, "electronic_permittivity": 16.0, "refractive_index_at_589_nm": 4.88, "abbe_number": null, "onset_of_direct_absorption_at_1_per_μm_eV": 0.87, "onset_above_band_gap_eV": 0.06, "onset_of_direct_absorption_at_10_per_μm_eV": 1.61, "direct_absorption_at_589_nm_per_μm": 24, "efficiency_of_an_ideal_solar_cell_0.5_μm_thick_by_direct_absorption_percent": 25.1}, "ground_state": {"method": "r²SCAN", "program": "our DFT code", "energy_above_hull_meV_per_atom": 0, "magnetic_order_without_4f_moments": "none"}, "notes_on_the_results": {"notes": ["Spin–orbit coupling takes much of r²SCAN's gap, so this spectrum, which lacks it, may be far from the real one.", "Every transition is moved up by 0.35 eV, which makes the least direct gap 0.81 eV, as in HSE06. That is also its band gap.", "The transition across r²SCAN's least direct gap, at Γ, is allowed: its Kane energy 2|p|²/m is 9.18 eV, as a mean over polarisations. That is summed over the 3 transitions within about 0.03 eV of the lowest.", "Up to 8 eV, the mean ε₂, smoothed, has peaks of 25 at 2.9 eV, 14 at 4.7 eV and 12 at 6.7 eV.", "Light of 589 nm lies above the direct gap, so the index there is the real part of a complex one, which we haven't tested and which can change fast with the wavelength. The index rises by 0.1963 from 656 to 486 nm, for an Abbe number of 19.8, which doesn't count, since the crystal absorbs at or near those wavelengths.", "Sunlight (AM1.5G) offers 53.6 mA/cm² above the band gap of 0.81 eV, of which a film 500 nm thick on a mirror, with no reflection at its front, absorbs 51.5. With only the radiative loss of a perfect absorber with that gap, a film's efficiency would be 25.1%.", "Spin–orbit coupling, which is left out, may take much of so narrow a gap or invert it, which would make this spectrum's edge false.", "The onsets share the error of HSE06's gap. We have no test on a narrow gap among heavy atoms with 4f electrons in the core, and in our tests on 56 compounds of Tl, Pb or Bi, HSE06 without spin–orbit coupling missed the measured gap by 0.5 eV on average, and was usually too wide.", "The remaining notes are on the crystal's structure and ground state.", "Without spin–orbit coupling, a narrow gap in r²SCAN of a compound of Sb, Te, Hg or Tl can be too wide as well as too narrow."]}, "run_times": {"this_property": ["Our DFT code, HSE06 single point (3 atoms, 6×6×6 k-mesh): 13 s on 16 vCPUs (AMD EPYC).", "Our DFT code, r²SCAN single point with independent-particle optics, 2 runs (3 atoms, 432 k-points): 6 s (1 k-point for the optics, 15 empty bands) and 16 s (24 empty bands) on 4 vCPUs (AMD EPYC).", "Together these used 4.9 vCPU-minutes."]}}